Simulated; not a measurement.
{"formula": "NaPrO2", "space_group": "I4_1/amd", "property": "point defect", "of": {"defect": "N on O's site"}, "method": {"name": "r²SCAN supercell at one k-point, searched from several starting structures in PBEsol, relaxed in VASP, given its energies by single points in our DFT code, corrected for its size, and set against HSE06's band edges", "program": "VASP 6.6.1 for the supercells' structures, with our DFT code for their energies, our DFT code for the band edges and the permittivity, and pydefect 0.10.1 for the correction", "known_error": "Twenty-four acceptors' levels were 0.26 eV from measured ones on average, and mostly too deep; formation energies were 0.5 eV off for Schottky and Frenkel pairs, nearly all in halides, and a like calculation of neutral oxygen vacancies was 0.8 eV off. All those tests but the oxygen vacancies' had VASP's energies for the supercells, and not our DFT code's. The cells weren't relaxed again in our DFT code, which would usually change the energies only slightly. A capture's relaxation and emission peak are more sensitive to that."}, "notes": ["Charges from +3 to −1 were calculated, in a supercell of 64 atoms whose images lie 9.6 Å apart. There, at one mean-value k-point, away from Γ, VASP relaxed 19 defect structures with PBEsol, and then, with r²SCAN, the best at each charge that the defect held. A relaxation stops, often at its first step in the second functional, once it is predicted to gain under 4 meV more in the first or 8 meV in the second, and that gain is counted. One that runs out of steps may have up to 50 meV left. The size correction (after Kumagai and Oba) uses a static permittivity of 14 to 27 by axis.", "Aligned by the mean electrostatic potential, HSE06's valence-band top lies 0.74 eV below r²SCAN's, and its conduction-band bottom 0.11 eV above r²SCAN's, whose gap is 3.89 eV with the supercell's settings. The 4f electrons of Pr are held in the core, so any band edge, level or trapping that they would bring is left out. Unless it is said below, a deep level stays put while those edges move, so its depth changes by that edge's shift.", "The competing phases have Pr only as trivalent, so a real phase with another valence could raise the defect's least cost.", "A real Pr ion may take a hole itself, and turn tetravalent, so a state or level that has holes on other atoms may not be real.", "Each charge's spin was chosen at a k-point that splits degenerate levels, and in PBEsol unless another came close there, so a higher one may be the true one. Only the nearest neighbours are listed, so longer bonds may be left out. HSE06 often makes so wide a gap too narrow, by a few tenths of an eV or, in the widest, by over 2 eV, so levels may lie further from one edge or both than is given, and one just inside the true gap may be missed. The edges' error also passes into the formation energies of charged states, and of those with a shallow or localised carrier.", "The remaining notes are on the crystal's structure and ground state.", "Pr is calculated as trivalent, with its 4f electrons held in the core, so their moment and levels are left out. Its PAW file is pslibrary's, regenerated with an added f projector that was set by agreement with VASP.", "Pr's filled 4f level can really lie above the anions' bands, and narrow the gap greatly.", "The gap in r²SCAN is usually too narrow, unless a real 4f level lies inside it."], "caution": "The crystal's structure or ground state is in some doubt; see the notes after the results.", "values": {"host_band_gap_eV": 4.74, "stable_charges": null, "transition_levels": [{"charges": "+3/+2", "above_valence_band_eV": null, "below_conduction_band_eV": null}, {"charges": "+2/0", "above_valence_band_eV": null, "below_conduction_band_eV": null}, {"charges": "0/-1", "above_valence_band_eV": 2.22, "below_conduction_band_eV": 2.52}], "formation_energy_with_fermi_level_at_valence_band_top_eV": {"+3": null, "+2": -0.32, "+1": null, "0": 1.85, "-1": 4.07}, "formation_energy_with_fermi_level_in_mid_gap_eV": 1.7, "growth_for_these_energies": {"favours_the_defect": "most", "chemical_potentials_from_elements_at_0_K_eV": {"N": -1.03, "O": -4.64}, "in_equilibrium_with": ["N₂ gas at 1000 K and 1 bar", "elemental Na", "solid Pr₆ON₅ from Alexandria"]}, "unpaired_electrons": {"+3": null, "+2": 1, "0": 1, "-1": 0}, "capture_of_a_carrier": {"charge_before": 0, "captures": "electron", "zero_phonon_line_eV": 2.52, "relaxation_energy_eV": 0.95, "mean_phonon_energy_meV": 46, "huang_rhys_factor": 20.7, "classical_barrier_to_nonradiative_capture_eV": 0.65, "emission_peak_if_radiative_eV": 1.57, "emission_width_at_300_K_eV": 0.58}}, "structure": {"origin_choice": 2, "cell": {"a": 4.784, "c": 11.135}, "sites": [["Na", "4a", 0, 0.75, 0.125], ["Pr", "4b", 0, 0.25, 0.375], ["O", "8e", 0, 0.25, 0.156]], "relaxed_in": "r²SCAN", "starting_structure": "a calculated one from the Materials Project"}, "ground_state": {"method": "r²SCAN", "program": "our DFT code", "energy_above_hull_meV_per_atom": 0, "magnetic_order_without_4f_moments": "none"}, "notes_on_the_results": {"notes": ["The formation energies and levels are from single points in our DFT code with r²SCAN, at the same k-point, on the structures that VASP relaxed: the perfect cell's and the defect's at charges of +3, +2, +1, 0 and −1. The elements' energies are our DFT code's too, as the chemical potentials are. The structures, the spins, the orbitals that decide which states count and the relaxation that follows a capture are VASP's. So are r²SCAN's own gap and band edges above. Our DFT code holds the 4f electrons of Pr in the core too, with an f projector that was set by agreement with VASP.", "A charge between +2 and 0 may be stable too.", "At a charge of −1, it has 3 Pr at 2.37 Å and 2 Na at 2.43 Å, where O had 2 Na at 2.42 Å and 3 Pr at 2.42 Å. At a charge of 0, with one unpaired electron and 71% of the atoms' spin on one N, it has 3 Pr at 2.42 to 2.61 Å and 3 Na at 2.46 to 2.83 Å, where O had 2 Na at 2.42 Å and 3 Pr at 2.42 Å. At a charge of +2, with one unpaired electron and 66% of the atoms' spin on one N, it has 1 O at 1.41 Å, 2 Pr at 2.54 to 2.58 Å and 2 Na at 2.56 Å, where O had 2 Na at 2.42 Å and 3 Pr at 2.42 Å (of which 1 Pr is now 2.86 Å away), and lies 0.5 Å off the site, and one O atom has moved 1.2 Å towards the defect's site. At a charge of +3, with two unpaired electrons and 90% of the atoms' spin on one N and one O, it has 1 O at 1.29 Å and 2 Na at 2.61 Å, where O had 2 Na at 2.42 Å and 3 Pr at 2.42 Å (of which 3 Pr are now 2.70 to 2.83 Å away), and lies 0.4 Å off the site, and one O atom has moved 1.5 Å towards the defect's site.", "At a charge of 0 the defect can capture an electron from the conduction-band bottom, which frees 2.52 eV. The atoms then move, by 2.2 amu^½ Å in mass-weighted distance, and give 0.95 eV to phonons, so the emission peaks at 1.57 eV. Of that relaxation, 0.41 eV is the correction for the cell's size, mostly for the ions' polarisation beyond it. The motion and its forces are only those within the cell. By the forces that set off that motion, the phonons' mean energy is 46 meV, and so the Huang–Rhys factor is 21. That makes the band 0.49 eV wide at half its height in the cold, and 0.58 eV at 300 K. The two states' parabolas cross 0.65 eV up, which is the classical barrier to capture without light. Any error in HSE06's gap passes into these energies. Stiff modes rule the phonons' mean energy, so the Huang–Rhys factor is a lower bound. In our tests in GaN, this method's emission peaks were 0.15 to 0.9 eV too low.", "N₂ and O₂ are taken as no richer than at 1000 K and 1 bar, and all else is at 0 K. With the Fermi level near enough to the valence-band top, or less than 0.67 eV below the conduction-band bottom, its energy is below zero, so it would form until it had pushed the Fermi level back.", "With two or more holes, this defect may have a lower structure than the search found, since the atoms around it can then bond or move in more ways than were tried. So the values that this is likeliest to change aren't given, and the others are for the structures that were found.", "The remaining notes are on the crystal's structure and ground state.", "Learned potentials relaxed some other structures of this formula and put them higher, and DFT didn't calculate them, so one may still be lower."]}, "run_times": {"this_property": ["Our DFT code, r²SCAN single point (8 atoms, 75 k-points): 6 s on 4 vCPUs (Intel Xeon).", "Our DFT code, HSE06 single point with band energies (8 atoms, 75 k-points, bands at 2 k-points): 24 s on 16 vCPUs (AMD EPYC).", "Our DFT code, r²SCAN single point with band energies (8 atoms, 147 k-points, bands at 4 k-points): 8 s on 4 vCPUs (Intel Xeon).", "Our DFT code, r²SCAN DFPT Γ-point phonons, permittivity and Born charges with their ground state (8 atoms, 75 k-points, 144-point k-mesh for the field's response in a reduced basis, 384-point k-mesh for the sum of the electric susceptibility): 3.3 min on 4 vCPUs (AMD EPYC).", "pydefect, finite-size charge corrections, 22 runs: 2 to 3 s each on 4 vCPUs, summing to 47 s.", "Our DFT code, r²SCAN single point, 6 runs (64 atoms, 1 k-point): from 22 s (charged cell) to 70 s (spin-polarised, charged cell) on 16 vCPUs (Intel Xeon), summing to 4.1 min.", "Its runs, timed or not, include those on the perfect crystal, and any on an element, but not those behind its hull of competing phases."]}}